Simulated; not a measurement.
{"formula": "Ba8HfTi7O24", "space_group": "I4mm", "property": "pair of antisites", "of": {"defect": "Hf and Ti on each other's sites", "charge": 0}, "method": {"name": "r²SCAN supercell, relaxed in a fixed cell", "program": "dft", "known_error": "It wasn't checked against measurement; in seven tests a larger cell changed it by up to 0.34 eV, and may change it by more where the two atoms aren't neighbours or leave their sites."}, "notes": ["Two nearby atoms of unlike elements, from among Ba, Hf and Ti, were exchanged in a supercell of 80 atoms that repeats every 10.0 Å, and all atoms were relaxed in the fixed cell.", "Only the neutral defect was calculated, though in a crystal with a gap a charged one may cost less.", "An element's sites are numbered in the order in which the structure lists them.", "The values leave out spin–orbit coupling.", "The remaining notes are on the crystal's structure and ground state.", "The gap in r²SCAN is typically 20 to 30% too narrow, by our tests."], "values": {"energy_to_exchange_two_nearby_atoms_eV": 0.02}, "structure": {"cell": {"a": 8.004, "c": 16.408}, "sites": [["Ba", "8c", 0.2456, 0.2456, 0], ["Ba", "8c", 0.2483, 0.2483, 0.2525], ["Hf", "2a", 0, 0, 0.6262], ["Ti", "2a", 0, 0, 0.1311], ["Ti", "2a", 0, 0, 0.3797], ["Ti", "2a", 0, 0, 0.877], ["Ti", "4b", 0, 0.5, 0.1319], ["Ti", "4b", 0, 0.5, 0.3809], ["O", "2a", 0, 0, 0.2435], ["O", "2a", 0, 0, 0.4927], ["O", "2a", 0, 0, 0.7496], ["O", "2a", 0, 0, 0.9913], ["O", "4b", 0, 0.5, 0.2432], ["O", "4b", 0, 0.5, 0.4914], ["O", "8d", 0.2488, 0, 0.3715], ["O", "8d", 0.2488, 0, 0.1221], ["O", "8d", 0.2513, 0, 0.8718], ["O", "8d", 0.2582, 0, 0.6202]], "relaxed_in": "r²SCAN", "starting_structure": "an ordered model of a disordered alloy, made by putting other elements into a structure from the Materials Project or the Crystallography Open Database and relaxing it with the learned potential PET-OMat"}, "ground_state": {"method": "r²SCAN", "program": "dft", "energy_above_hull_meV_per_atom": 6, "magnetic_order": "none"}, "notes_on_the_results": {"notes": ["The cheapest pair is Hf–Ti5 (5.68 Å), whose exchange takes 0.02 eV.", "The mean distance to the atoms that were nearest to each site goes from 2.08 to 2.01 Å with Ti on Hf's site (6 O, which end at 1.83 to 2.28 Å) and from 1.97 to 2.07 Å with Hf on Ti5's site (5 O).", "The crystal's gap in r²SCAN is 2.25 eV, and the swap leaves no level deep in it, and no free electrons or holes.", "The swap is set against the supercell relaxed without it, which lies 0.18 eV under the undistorted crystal. A learned potential (PET-OMat) gave DFT its first guesses. It finds the crystal itself ready to distort, as DFT does, so it didn't look for other minima, and one may be lower. Also relaxed: another Hf–Ti5 (5.68 Å), at the same energy; Hf–Ti1 (5.66 Å), 0.03 eV higher; Hf–Ti4 (4.00 Å), 0.03 eV higher; Hf–Ti2 (4.04 Å), 0.12 eV higher; Hf–Ti3 (4.11 Å), 0.12 eV higher. Further pairs were relaxed only with that potential, which puts Ba1–Hf (3.55 Å), Ba2–Hf (3.52 Å), Ba2–Ti5 (3.53 Å) and 9 more higher, though it can misrank them."]}, "run_times": {"this_property": ["The learned potential PET-OMat, relaxations of a supercell with an antisite pair (80 atoms, 18 defect positions): 94 s on 16 vCPUs (AMD EPYC).", "r²SCAN relaxation in a fixed cell, 6 runs (80 atoms, 8 k-points): from 37 s to 67 s (both of those: 5 steps) on 16 vCPUs, summing to 5.0 min.", "r²SCAN single point, 16 runs (80 atoms): from 28 s (16 k-points) to 64 s (8 k-points, spin-polarised) on 16 vCPUs (AMD EPYC), summing to 12 min.", "r²SCAN single point, 2 runs (40 atoms): 27 s (16 k-points) and 32 s (32 k-points) on 4 vCPUs (AMD EPYC).", "Together these used 4.9 vCPU-hours.", "Its runs, timed or not, include those on the perfect crystal."]}}